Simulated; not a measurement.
{"formula": "C17H18FeO", "space_group": "P1", "property": "relaxed structure and formation energy", "method": {"name": "r²SCAN+rVV10", "program": "dft", "known_error": "On molecular and organic crystals with hydrogen in our tests, none with a Hubbard U, it put 14 formation energies 0.1 eV per atom below their measured enthalpies, and made volumes 5% too small, on average. Its competing phases and elements may have used any of our builds. Put on one zero, their energies agreed within 0.13 meV per atom in nine of ten, but about one magnetic run in fifty ended in another state."}, "notes": ["The hull is built from a list of measured and predicted phases of these elements, in the same method. Most of those were relaxed by a learned potential and then loosely by DFT, which in a few left the potential's cell as it was.", "In our tests the cohesive energies of 22 transition metals missed by 0.4 eV per atom on average, and a compound carries its elements' errors in proportion.", "The formation energy leaves out zero-point energy, which matters with so much hydrogen.", "The cohesive energy is relative to free atoms, and not to free molecules.", "An organic compound can lie far above the hull and still keep, since its bonds change only over high barriers.", "The groups are judged by their atoms' distances, and leave out bonds to metals.", "A label such as Fe1 counts that element's sites, in the structure's order.", "Our list of phases has no other structure of this formula, so none was compared."], "caution": "Some of these results are doubtful; see the notes after them.", "values": {"formation_energy_eV_per_atom": -0.054, "energy_above_hull_meV_per_atom": 182, "cohesive_energy_eV_per_atom": 4.94, "band_gap_eV": 1.91, "gap_is_direct": false, "least_direct_gap_eV": 1.93, "density_g_per_cm3": 1.55, "volume_Å3_per_atom": 8.54, "magnetic_order": "none", "covalent_groups_of_non_metals_per_formula_unit": {"C5H5": 1, "C12H13O": 1}, "dimensions_of_bonding": 0, "is_polar": true, "nearest_neighbours_Å": {"H–C": 1.08, "C–O": 1.22, "C–C": 1.34, "Fe–C": 2.02}, "neighbours": {"Fe1 and Fe2": "10 C at 2.02 to 2.05 Å", "H1, H2, H3, H4, H5, H6, H7, H8, H9, H10, H11, H12, H13, H14, H15, H16, H17, H18, H19, H20, H21, H22, H23, H24, H25, H26, H27, H28, H29, H30, H31, H32, H33, H34, H35 and H36": "1 C at 1.08 to 1.10 Å", "C1, C9, C11 and C16": "2 H at 1.09 to 1.10 Å (107 to 109° apart) and 2 C at 1.50 to 1.55 Å (C–C–C 102 to 105°)", "C2, C4, C8, C10, C13, C15, C17, C18, C20, C21, C22, C25, C26, C28, C30, C31, C32 and C34": "1 H at 1.08 Å, 2 C at 1.43 Å (C–C–C 108 to 109°) and 1 Fe at 2.02 to 2.05 Å", "C3 and C14": "1 O at 1.22 Å and 2 C at 1.48 to 1.52 Å", "C5 and C12": "3 C at 1.43 to 1.50 Å and 1 Fe at 2.03 to 2.05 Å", "C6 and C7": "1 H at 1.09 to 1.10 Å and 3 C at 1.49 to 1.55 Å", "C19 and C33": "3 C at 1.34 to 1.50 Å", "C23 and C29": "1 H at 1.09 Å and 2 C at 1.34 to 1.48 Å (C–C–C 126°)", "C24 and C27": "3 H at 1.09 to 1.10 Å and 1 C at 1.48 Å", "O1 and O2": "1 C at 1.22 Å"}, "lowest_mixture_of_other_formulas": [{"formula": "CH4", "space_group": "I-43m", "share_of_atoms": 0.608, "formation_energy_eV_per_atom": -0.258, "structure_is_from": "the Materials Project"}, {"formula": "C", "share_of_atoms": 0.338}, {"formula": "Fe3O4", "space_group": "Fd-3m", "share_of_atoms": 0.047, "formation_energy_eV_per_atom": -1.677, "structure_is_from": "the Materials Project"}, {"formula": "Fe", "share_of_atoms": 0.007}], "energy_above_that_mixture_meV_per_atom": 182}, "structure": {"cell": {"a": 7.757, "b": 9.393, "c": 9.697, "alpha": 101.48, "beta": 102.01, "gamma": 107.66}, "sites": [["Fe", "1a", -0.0045, 0.0024, -0.0025], ["Fe", "1a", 0.4604, 0.4028, 0.7439], ["H", "1a", 0.0822, 0.0851, 0.303], ["H", "1a", 0.0676, 0.6112, 0.7175], ["H", "1a", 0.0872, 0.5637, 0.1169], ["H", "1a", 0.0848, 0.2924, 0.7516], ["H", "1a", 0.1301, 0.4093, 0.46], ["H", "1a", 0.1162, 0.8263, 0.2241], ["H", "1a", 0.1531, 0.0624, 0.7685], ["H", "1a", 0.1847, 0.3149, 0.1731], ["H", "1a", 0.2674, 0.6265, 0.0334], ["H", "1a", 0.2741, 0.1035, 0.543], ["H", "1a", 0.3242, 0.8338, 0.7055], ["H", "1a", 0.3589, 0.2955, 0.9755], ["H", "1a", 0.381, 0.074, 0.0249], ["H", "1a", 0.3798, 0.7075, 0.5726], ["H", "1a", 0.3715, 0.356, 0.4363], ["H", "1a", 0.4119, 0.0319, 0.3306], ["H", "1a", 0.5009, 0.9738, 0.1852], ["H", "1a", 0.5596, 0.1476, 0.7754], ["H", "1a", 0.5624, 0.7256, 0.853], ["H", "1a", 0.5436, 0.3635, 0.2392], ["H", "1a", 0.6558, 0.5626, 0.0371], ["H", "1a", 0.6224, -0.0126, 0.9107], ["H", "1a", 0.6858, 0.7758, 0.4731], ["H", "1a", 0.682, 0.3319, 0.1222], ["H", "1a", 0.7156, 0.549, 0.6029], ["H", "1a", 0.7168, 0.2788, 0.2876], ["H", "1a", 0.7434, 0.1188, 0.4775], ["H", "1a", 0.7357, 0.8852, 0.1427], ["H", "1a", 0.8064, 0.0563, 0.6352], ["H", "1a", 0.8361, 0.4225, 0.8129], ["H", "1a", 0.803, 0.6201, 0.2727], ["H", "1a", 0.8269, 0.8192, 0.7069], ["H", "1a", 0.8568, 0.6786, 0.9218], ["H", "1a", 0.9286, 0.0426, 0.503], ["H", "1a", 0.9037, 0.2512, 0.9284], ["H", "1a", 0.9262, 0.3693, 0.522], ["C", "1a", 0.043, 0.4624, 0.5115], ["C", "1a", 0.0528, 0.2166, 0.1356], ["C", "1a", 0.1125, 0.7262, 0.4935], ["C", "1a", 0.1206, 0.9824, 0.8335], ["C", "1a", 0.1464, 0.8612, 0.0199], ["C", "1a", 0.1655, 0.5804, 0.6606], ["C", "1a", 0.2137, 0.821, 0.1582], ["C", "1a", 0.2204, 0.385, 0.8038], ["C", "1a", 0.2209, 0.6559, 0.1311], ["C", "1a", 0.2422, 0.9871, 0.9686], ["C", "1a", 0.2665, 0.7249, 0.6178], ["C", "1a", 0.2849, 0.5263, 0.7635], ["C", "1a", 0.3659, 0.3864, 0.922], ["C", "1a", 0.3732, 0.6648, 0.2616], ["C", "1a", 0.4041, 0.2036, 0.5844], ["C", "1a", 0.4142, 0.9302, 0.2544], ["C", "1a", 0.4553, 0.3351, 0.5284], ["C", "1a", 0.4725, 0.6143, 0.8571], ["C", "1a", 0.4946, 0.8305, 0.3307], ["C", "1a", 0.5223, 0.5281, 0.9547], ["C", "1a", 0.5572, 0.2255, 0.7073], ["C", "1a", 0.6392, 0.4385, 0.617], ["C", "1a", 0.6535, 0.8712, 0.4398], ["C", "1a", 0.6851, 0.3657, 0.2379], ["C", "1a", 0.7029, 0.3706, 0.7275], ["C", "1a", 0.7544, 0.0444, -0.003], ["C", "1a", 0.7889, 0.0314, 0.5167], ["C", "1a", 0.8132, 0.9906, 0.1202], ["C", "1a", 0.8256, 0.5247, 0.3125], ["C", "1a", 0.9029, 0.1838, 0.0065], ["C", "1a", 0.9493, 0.8528, 0.8001], ["C", "1a", 0.9652, 0.7785, 0.9146], ["C", "1a", 0.9788, 0.5633, 0.4262], ["C", "1a", 0.9973, 0.0971, 0.2055], ["O", "1a", 0.0991, 0.8406, 0.4575], ["O", "1a", 0.3938, 0.555, 0.3034]], "relaxed_in": "r²SCAN+rVV10", "before_relaxation": {"source": "a measured one from the Crystallography Open Database", "space_group": "P1", "cell": {"a": 7.938, "b": 9.504, "c": 9.906, "alpha": 100.76, "beta": 102.87, "gamma": 107.86}, "sites": [["Fe", "1a", 0, 0, 0], ["Fe", "1a", 0.4591, 0.4033, 0.7432], ["H", "1a", 0.0671, 0.0825, 0.2925], ["H", "1a", 0.081, 0.6077, 0.7122], ["H", "1a", 0.1021, 0.5821, 0.1219], ["H", "1a", 0.1057, 0.3057, 0.7567], ["H", "1a", 0.1189, 0.4153, 0.4679], ["H", "1a", 0.1313, 0.8258, 0.2136], ["H", "1a", 0.1405, 0.0532, 0.7823], ["H", "1a", 0.1762, 0.2917, 0.1702], ["H", "1a", 0.2584, 0.63, 0.0423], ["H", "1a", 0.2879, 0.1237, 0.5436], ["H", "1a", 0.306, 0.818, 0.7008], ["H", "1a", 0.3583, 0.3153, 0.9702], ["H", "1a", 0.3606, 0.0599, 0.0119], ["H", "1a", 0.3715, 0.7163, 0.5888], ["H", "1a", 0.3825, 0.3556, 0.453], ["H", "1a", 0.4115, 0.0161, 0.3194], ["H", "1a", 0.4933, 0.9686, 0.1904], ["H", "1a", 0.5469, 0.1548, 0.7614], ["H", "1a", 0.5524, 0.7099, 0.8503], ["H", "1a", 0.5658, 0.3692, 0.2358], ["H", "1a", 0.6301, 0.5592, 0.0237], ["H", "1a", 0.6483, 0.0011, 0.9297], ["H", "1a", 0.6718, 0.7886, 0.4729], ["H", "1a", 0.7015, 0.3337, 0.148], ["H", "1a", 0.7049, 0.5307, 0.6143], ["H", "1a", 0.7139, 0.2984, 0.301], ["H", "1a", 0.7347, 0.1023, 0.4736], ["H", "1a", 0.7485, 0.8978, 0.1378], ["H", "1a", 0.7998, 0.0513, 0.6155], ["H", "1a", 0.808, 0.4048, 0.8006], ["H", "1a", 0.809, 0.607, 0.2805], ["H", "1a", 0.8476, 0.8208, 0.7208], ["H", "1a", 0.8762, 0.6892, 0.9233], ["H", "1a", 0.9013, 0.0393, 0.4935], ["H", "1a", 0.9174, 0.2452, 0.9439], ["H", "1a", 0.9395, 0.3852, 0.5254], ["C", "1a", 0.046, 0.4653, 0.5146], ["C", "1a", 0.0592, 0.2097, 0.1362], ["C", "1a", 0.1151, 0.7262, 0.497], ["C", "1a", 0.1163, 0.9816, 0.8374], ["C", "1a", 0.1513, 0.862, 0.0198], ["C", "1a", 0.1683, 0.5819, 0.662], ["C", "1a", 0.2182, 0.8198, 0.1555], ["C", "1a", 0.2224, 0.3872, 0.8015], ["C", "1a", 0.2243, 0.6584, 0.1309], ["C", "1a", 0.2388, 0.9859, 0.9669], ["C", "1a", 0.2637, 0.7242, 0.6198], ["C", "1a", 0.286, 0.5275, 0.7613], ["C", "1a", 0.3647, 0.3918, 0.92], ["C", "1a", 0.371, 0.6651, 0.2627], ["C", "1a", 0.4021, 0.2086, 0.5837], ["C", "1a", 0.4164, 0.9283, 0.2507], ["C", "1a", 0.4541, 0.3365, 0.5331], ["C", "1a", 0.4729, 0.6137, 0.8536], ["C", "1a", 0.494, 0.8309, 0.3294], ["C", "1a", 0.516, 0.5284, 0.95], ["C", "1a", 0.5473, 0.2255, 0.705], ["C", "1a", 0.6348, 0.434, 0.6236], ["C", "1a", 0.6469, 0.8693, 0.4386], ["C", "1a", 0.6908, 0.3684, 0.2443], ["C", "1a", 0.692, 0.3649, 0.7275], ["C", "1a", 0.7652, 0.0458, 0.0023], ["C", "1a", 0.7823, 0.0293, 0.5116], ["C", "1a", 0.8195, 0.9887, 0.1195], ["C", "1a", 0.8293, 0.526, 0.317], ["C", "1a", 0.9162, 0.1844, 0.01], ["C", "1a", 0.9516, 0.8526, 0.8039], ["C", "1a", 0.9679, 0.7775, 0.917], ["C", "1a", 0.9829, 0.565, 0.4315], ["C", "1a", 0.9982, 0.0908, 0.2046], ["O", "1a", 0.1037, 0.8371, 0.4566], ["O", "1a", 0.3915, 0.5576, 0.3007]]}}, "measured": ["Measured at 120 K: a = 7.938 Å, b = 9.504 Å, c = 9.906 Å, α = 100.76°, β = 102.87° and γ = 107.86° (Acta Crystallographica E, 2002; COD 2201309). The relaxed volume is 5.2% smaller. In the measured cell, the relaxed fractional coordinates put every atom but H within 0.10 Å of its measured place, and every H within 0.26 Å. A measured place of H is often rough, above all where it was found with X-rays, which hardly see H and put it too near the atom that it is bonded to. One C atom's nearest O in the measured crystal lies at 1.20 Å, and in the relaxed one those two lie 1.22 Å apart. Either the calculation or the measurement may be at fault, since published coordinates are often much less sure than the cell."], "notes_on_the_results": {"notes": ["DFT reaches this structure both by itself and after a learned potential has taken the relaxation's first steps. No distortion of lower symmetry was looked for, except any that an order of spins or orbitals brings, so the crystal may be unstable against one.", "Its volume ends 5% smaller than in the measured structure from which it began. The calculation leaves out thermal and zero-point expansion.", "The strongest bonds, judged by their lengths, form separate FeH₁₈C₁₇O groups, and the shortest contact between those is H–H at 2.20 Å. Between atoms other than H it is C–O at 3.19 Å.", "The formation energy is relative to ferromagnetic bcc Fe, H₂ molecules, graphite and O₂ molecules.", "No moments survive from a start with parallel spins.", "The band gap is indirect, from the zone-boundary point k = (0.5, 0, −0.5) to Γ. The least direct gap lies at Γ. Here k is in the reciprocal axes of the conventional cell.", "In our tests on crystals of molecules, so narrow a gap in r²SCAN+rVV10 was typically 40 to 50% narrower than HSE06's."]}, "run_times": {"relaxation_and_ground_state": ["The learned potential PET-OMat, first guess at the structure, which DFT may not use (74 atoms): 71 s on 4 vCPUs (Intel Xeon).", "r²SCAN+rVV10 single point, 2 runs (74 atoms, 18 k-points, spin-polarised): 25 to 80 s each on 16 vCPUs.", "r²SCAN+rVV10 relaxation, 4 runs (74 atoms): from 18 s (18 k-points, 2 steps) to 50 s (18 k-points, 13 steps) on 16 vCPUs (AMD EPYC), summing to 2.0 min.", "r²SCAN+rVV10 single point with band energies, 2 runs (74 atoms, 18 k-points): 17 s (bands at 29 k-points) and 90 s (bands at 77 k-points) on 16 vCPUs.", "Together these used 93 vCPU-minutes."]}}